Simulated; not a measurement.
{"formula": "Sc2Pd3Cu", "space_group": "P-3m1", "property": "plasma frequency and Fermi velocity", "method": {"name": "r²SCAN", "program": "The DFT code and BoltzTraP2 26.3.1", "known_error": "In our tests on 28 metals, its plasma frequencies missed the measured ones by 13% in the median and were mostly too high, most of all in the magnets Fe and FeSn, at 1.7 and 2.6 times the measured."}, "notes": ["BoltzTraP2 interpolated the bands from 2234 irreducible k-points. The sums over the Fermi surface are at 300 K, without spin–orbit coupling. The plasma frequency is Drude's, unscreened. All electrons are taken to have one mean free path λ, which isn't calculated. Correlations that make electrons heavier are left out."], "structure": {"cell": {"a": 4.508, "c": 11.021}, "sites": [["Sc", "1a", 0, 0, 0], ["Sc", "1b", 0, 0, 0.5], ["Sc", "2d", "1/3", "2/3", 0.1872], ["Pd", "2c", 0, 0, 0.253], ["Pd", "2d", "1/3", "2/3", 0.4273], ["Pd", "2d", "1/3", "2/3", 0.9179], ["Cu", "2d", "1/3", "2/3", 0.669]], "relaxed_in": "r²SCAN", "starting_structure": "a calculated one from the Alexandria database"}, "values": {"plasma_frequency_eV": 4.61, "rms_fermi_velocity_1e5_m_per_s": 4.63, "resistivity_times_mean_free_path_1e-16_ohm_m2": 12.2, "lowest_plasma_frequency_eV": 4.61, "highest_plasma_frequency_eV": 4.63, "resistivity_times_mean_free_path_along_best_axis_1e-16_ohm_m2": 12.0, "resistivity_times_mean_free_path_along_worst_axis_1e-16_ohm_m2": 12.6}, "ground_state": {"method": "r²SCAN", "program": "dft", "energy_above_hull_meV_per_atom": 61, "magnetic_order": "none"}, "notes_on_the_results": {"notes": ["The plasma frequency is 4.61 eV in the ab plane and 4.63 along c, with a root mean square of 4.61. On their own k-mesh, these sums have 0.61 states per eV and atom at the Fermi level.", "The resistivity times λ is 12.0 × 10⁻¹⁶ Ω m² in the ab plane and 12.6 along c, with a harmonic mean of 12.2."]}, "run_times": {"this_property": ["r²SCAN single point with band energies (12 atoms, 243 k-points, bands at 58 k-points): 23 s on 4 vCPUs (AMD EPYC).", "r²SCAN single point with band energies, 11 runs (12 atoms, 243 k-points): from 11 s (bands at 119 k-points) to 36 s (bands at 320 k-points) on 16 vCPUs (AMD EPYC), summing to 3.7 min.", "BoltzTraP2, band interpolation and Boltzmann transport, 5 runs (12 atoms): from 3 s (6 bands, 58 irreducible k-points) to 30 s (7 bands, 2,234 irreducible k-points) on 4 vCPUs (Intel Xeon), summing to 49 s.", "Together these used 64 vCPU-minutes."]}}